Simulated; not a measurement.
{"formula": "MgPd2Sn", "space_group": "P4/mmm", "property": "electric field gradients and quadrupole couplings", "method": {"name": "r²SCAN", "program": "our DFT code", "known_error": "In our tests on 74 crystals, 83 quadrupole couplings of various elements lay typically 10% from the measured ones, and within 25% four times in five, though small ones can be far off."}, "notes": ["The gradients are for atoms at rest. Vzz is the tensor's principal value of largest size. A coupling is the size of eQVzz/h, for the isotope's tabulated quadrupole moment Q (Stone, IAEA, INDC(NDS)-0833, 2021).", "Spin–orbit coupling is left out, which can move the gradients at and beside Sn. In our tests it moved some heavy elements' by next to nothing, and Bi's in Bi₂Se₃ by over half.", "The gradient at Pd is what is left of large parts that cancel. In our repeats of gradients over 0.3 × 10²¹ V/m² that passed our other checks, our DFT code's and VASP's sizes differed by over a quarter at 3 of 36 sites of Pd and 12 of 55 of Pt."], "caution": "Some of these results are doubtful; see the notes after them.", "values": {"sites": {"Mg": {"Vzz_1e21_V_per_m2": -0.88, "asymmetry": 0.0, "Vzz_axis": "along c", "isotope": "25Mg", "quadrupole_coupling_size_MHz": 4.23, "highest_NQR_line_MHz": 1.27}, "Pd": {"Vzz_1e21_V_per_m2": 2.95, "asymmetry": 0.4, "isotope": "105Pd", "quadrupole_coupling_size_MHz": 47.1, "highest_NQR_line_MHz": 13.7}, "Sn": {"Vzz_1e21_V_per_m2": 8.24, "asymmetry": 0.0}}}, "structure": {"cell": {"a": 4.465, "c": 3.368}, "sites": [["Mg", "1a", 0, 0, 0], ["Pd", "2e", 0, 0.5, 0.5], ["Sn", "1c", 0.5, 0.5, 0]], "relaxed_in": "r²SCAN", "starting_structure": "a calculated one from the Open Quantum Materials Database"}, "ground_state": {"method": "r²SCAN", "program": "our DFT code", "energy_above_hull_meV_per_atom": 32, "magnetic_order": "none"}, "notes_on_the_results": {"notes": ["At Pd and Sn, a coarser mesh of k-points may change the gradient by up to a quarter, or by 0.04 × 10²¹ V/m² where it is small.", "The remaining notes are on the crystal's structure and ground state.", "The crystal lies 32 meV per atom above another structure of this formula, one from the Materials Project in space group Fm-3m."]}, "run_times": {"this_property": ["Our DFT code, r²SCAN single point with electric field gradients (4 atoms, 14,904 k-points): 21 s on 16 vCPUs (Intel Xeon).", "Our DFT code, r²SCAN single point with electric field gradients (4 atoms, 5,508 k-points): 33 s on 4 vCPUs (Intel Xeon).", "Together these used 7.8 vCPU-minutes."]}}